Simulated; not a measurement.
{"formula": "C8H16CaO9P2", "space_group": "C2/c", "property": "refractive index and optical absorption", "method": {"name": "r²SCAN+rVV10 by independent particles, moved to HSE06's gap, without excitons, local fields, phonons or spin–orbit coupling", "program": "dft", "known_error": "In our tests on 54 crystals with direct gaps over 1.2 eV, it missed the refractive index measured below the gap by 3% on average, while Abbe numbers were about a quarter too high, and absorption near the edge was often only half the measured."}, "notes": ["Local fields, which are strong in a molecule or a molecular ion, would lower the index most along its bonds, and can halve the birefringence, though they hardly changed a carbonate's.", "The remaining notes are on the crystal's structure and ground state.", "The gap in r²SCAN+rVV10 is typically 20 to 30% too narrow, by our tests."], "values": {"refractive_index_at_long_wavelengths": 1.64, "electronic_permittivity": 2.67, "refractive_index_at_589_nm": 1.66, "refractive_index_at_589_nm_by_polarisation": {"at 51° from c": 1.55, "along b": 1.68, "at 37° from a": 1.74}, "birefringence_at_long_wavelengths": 0.17, "birefringence_at_589_nm": 0.192, "abbe_number": 35, "onset_of_direct_absorption_at_1_per_μm_eV": 5.16, "onset_above_band_gap_eV": 0.0, "onset_of_direct_absorption_at_10_per_μm_eV": 5.39, "direct_absorption_at_589_nm_per_μm": 0, "efficiency_of_an_ideal_solar_cell_0.5_μm_thick_by_direct_absorption_percent": 0.0}, "structure": {"cell": {"a": 22.361, "b": 7.03, "c": 9.056, "beta": 104.18}, "sites": [["Ca", "4e", 0, 0.2193, 0.25], ["H", "8f", 0.0118, 0.2065, 0.6765], ["H", "8f", 0.0716, 0.0248, 0.576], ["H", "8f", 0.0882, 0.1902, 0.0616], ["H", "8f", 0.0875, 0.4494, 0.8701], ["H", "8f", 0.1601, 0.2165, 0.7618], ["H", "8f", 0.182, -0.0002, 0.5611], ["H", "8f", 0.1883, 0.4523, 0.7767], ["H", "8f", 0.2516, 0.073, 0.8942], ["C", "8f", 0.1684, 0.3401, 0.6959], ["C", "8f", 0.2106, 0.2918, 0.5956], ["C", "8f", 0.2116, 0.1102, 0.5339], ["C", "8f", 0.2494, 0.4306, 0.56], ["P", "8f", 0.093, 0.4216, 0.5938], ["O", "4e", 0, 0.8763, 0.25], ["O", "8f", 0.0574, 0.2596, 0.5021], ["O", "8f", 0.0619, 0.4925, 0.2099], ["O", "8f", 0.0767, 0.0972, 0.1293], ["O", "8f", 0.1038, 0.4152, 0.9834]], "relaxed_in": "r²SCAN+rVV10", "starting_structure": "a measured one from the Crystallography Open Database"}, "ground_state": {"method": "r²SCAN+rVV10", "program": "dft", "energy_above_hull_meV_per_atom": 79, "magnetic_order": "none"}, "notes_on_the_results": {"notes": ["Every transition is moved up by 0.80 eV, which makes the least direct gap 5.16 eV, as in HSE06. That is also its band gap.", "The transition across r²SCAN+rVV10's least direct gap, at Γ, is weak: its Kane energy 2|p|²/m is 0.94 eV, as a mean over polarisations. The first transition at that point whose mean Kane energy is 1 eV or more lies 0.23 eV higher.", "Some polarisation reaches 1 per μm at 5.16 eV, and at 5.38 eV all of them do, a spread of 0.21 eV. The first polarisation lies along b and the last at 40° from c, 90° apart.", "Up to 12 eV, the mean ε₂, smoothed by 0.1 eV, has peaks of 3.6 at 5.6 eV and 2.5 at 10.5 eV.", "The onsets share the error of HSE06's gap. In our tests on crystals other than halides to which it gave 4 to 6 eV, HSE06 missed 14 measured band gaps by 0.4 eV on average, nearly always too narrow, and 28 edges of absorption by as much, either way."]}, "run_times": {"this_property": ["HSE06 single point with band energies (72 atoms, 9 k-points, bands at 5 k-points): 45 s on 16 vCPUs (AMD EPYC).", "r²SCAN+rVV10 single point with independent-particle optics (72 atoms, 36 k-points, 302 bands, k·p interpolation between the k-points): 62 s on 16 vCPUs (AMD EPYC).", "r²SCAN+rVV10 single point with independent-particle optics (72 atoms, 36 k-points, 1 k-point for the optics, 117 empty bands): 42 s on 16 vCPUs (AMD EPYC).", "Together these used 40 vCPU-minutes."]}}